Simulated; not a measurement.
{"series": "Ions by the loss of tBu from Se(tBu)X, in the gas", "what_changes": "the ligand X", "about": "These values are gathered from the members' own records, and the series may have further members that aren't given here. A pair of members is compared in the methods that have both. The methods disagree on it if two put it in opposite orders, each by more than any stated margin, and it's otherwise too close to tell if one is within that margin. Signs are counted likewise. A percentage is null where the mean size is within the margin. Agreement between methods doesn't show that they're right.", "quantities": [{"quantity": "the threshold at 0 K of dissociative attachment, with the electron on what is lost, in eV", "methods_and_checks": ["A threshold is the least energy that an electron has to bring for the parts at rest, with no barrier or resonance calculated, and a negative one means that the step gives out energy. Single points in PySCF, in a triple-zeta basis with diffuse functions (quadruple zeta for CCSD(T)), on ωB97X-D3(BJ) structures, with a shared spin–orbit shift and, unless the value is vertical, zero-point energy. A member may never have been made. Each ion has the lowest form that any start reached. Other isomers weren't searched for, and may lie lower. Thresholds of attachment aren't checked against measurements."], "members": [{"member": "e⁻ + SeH(tBu) → SeH + tBu⁻ (X = H)", "ωB97M-V": 2.62, "PBE0-D3(BJ)": 2.66, "r²SCAN-D4": 2.52, "B2GP-PLYP-D3(BJ)": 2.63, "CCSD(T)": 2.59}, {"member": "e⁻ + SeMe(tBu) → SeMe + tBu⁻ (X = Me)", "ωB97M-V": 2.57, "PBE0-D3(BJ)": 2.59, "r²SCAN-D4": 2.44, "B2GP-PLYP-D3(BJ)": 2.58, "CCSD(T)": 2.56}, {"member": "e⁻ + Se(tBu)2 → Se(tBu) + tBu⁻ (X = tBu, tert-butyl)", "ωB97M-V": 2.47, "PBE0-D3(BJ)": 2.48, "r²SCAN-D4": 2.33, "B2GP-PLYP-D3(BJ)": 2.49, "CCSD(T)": 2.47}, {"member": "e⁻ + Se(tBu)Cl → SeCl + tBu⁻ (X = Cl)", "ωB97M-V": 2.64, "PBE0-D3(BJ)": 2.66, "r²SCAN-D4": 2.51, "B2GP-PLYP-D3(BJ)": 2.67, "CCSD(T)": 2.63}], "agreement": {"margin": 0.05, "all methods": {"on_each_member's_sign": {"agree": 4, "disagree": 0}, "on_each_pair's_order": {"agree": 4, "disagree": 0, "too_close_to_tell": 2}}, "PBE0-D3(BJ) against ωB97M-V": {"on_each_member's_sign": {"agree": 4, "disagree": 0}, "on_each_pair's_order": {"agree": 4, "disagree": 0, "too_close_to_tell": 2}, "mean_difference": 0.0225, "mean_absolute_difference_as_percent_of_the_mean_size": 0.9, "mean_absolute_difference_in_changes_between_members_as_percent_of_their_mean_size": 16.1}, "r²SCAN-D4 against ωB97M-V": {"on_each_member's_sign": {"agree": 4, "disagree": 0}, "on_each_pair's_order": {"agree": 4, "disagree": 0, "too_close_to_tell": 2}, "mean_difference": -0.125, "mean_absolute_difference_as_percent_of_the_mean_size": 4.9, "mean_absolute_difference_in_changes_between_members_as_percent_of_their_mean_size": 21.4}, "B2GP-PLYP-D3(BJ) against ωB97M-V": {"on_each_member's_sign": {"agree": 4, "disagree": 0}, "on_each_pair's_order": {"agree": 4, "disagree": 0, "too_close_to_tell": 2}, "mean_difference": 0.0175, "mean_absolute_difference_as_percent_of_the_mean_size": 0.7, "mean_absolute_difference_in_changes_between_members_as_percent_of_their_mean_size": 12.5}, "CCSD(T) against ωB97M-V": {"on_each_member's_sign": {"agree": 4, "disagree": 0}, "on_each_pair's_order": {"agree": 4, "disagree": 0, "too_close_to_tell": 2}, "mean_difference": -0.0125, "mean_absolute_difference_as_percent_of_the_mean_size": 0.5, "mean_absolute_difference_in_changes_between_members_as_percent_of_their_mean_size": 16.1}}}, {"quantity": "the threshold at 0 K of dissociative ionisation, in eV", "methods_and_checks": ["A threshold is the least energy that an electron has to bring for the parts at rest, with no barrier or resonance calculated, and a negative one means that the step gives out energy. Single points in PySCF, in a triple-zeta basis with diffuse functions (quadruple zeta for CCSD(T)), on ωB97X-D3(BJ) structures, with a shared spin–orbit shift and, unless the value is vertical, zero-point energy. A member may never have been made. Each ion has the lowest form that any start reached. Other isomers weren't searched for, and may lie lower. The check that follows covers only the members that are marked as within it. On 16 measured thresholds of dissociative ionisation (of halomethanes, three hydrides and three carbonyls), ωB97M-V is off by a mean of 0.25 eV (2.1%), which passes the limit of 3% that was set beforehand, as do its trends."], "members": [{"member": "e⁻ + SeH(tBu) → SeH⁺ + tBu + 2 e⁻ (X = H)", "ωB97M-V": 12.25, "PBE0-D3(BJ)": 12.2, "r²SCAN-D4": 12.11, "B2GP-PLYP-D3(BJ)": 12.21, "CCSD(T)": 12.33}, {"member": "e⁻ + SeMe(tBu) → SeMe⁺ + tBu + 2 e⁻ (X = Me)", "ωB97M-V": 11.27, "PBE0-D3(BJ)": 11.15, "r²SCAN-D4": 11.02, "B2GP-PLYP-D3(BJ)": 11.25, "CCSD(T)": 11.41}, {"member": "e⁻ + Se(tBu)2 → Se(tBu)⁺ + tBu + 2 e⁻ (X = tBu, tert-butyl)", "ωB97M-V": 10.74, "PBE0-D3(BJ)": 10.55, "r²SCAN-D4": 10.42, "B2GP-PLYP-D3(BJ)": 10.7, "CCSD(T)": 10.88}, {"member": "e⁻ + Se(tBu)Cl → SeCl⁺ + tBu + 2 e⁻ (X = Cl)", "ωB97M-V": 11.84, "PBE0-D3(BJ)": 11.7, "r²SCAN-D4": 11.52, "B2GP-PLYP-D3(BJ)": 11.8, "CCSD(T)": 11.95}], "agreement": {"margin": 0.05, "all methods": {"on_each_member's_sign": {"agree": 4, "disagree": 0}, "on_each_pair's_order": {"agree": 6, "disagree": 0}}, "PBE0-D3(BJ) against ωB97M-V": {"on_each_member's_sign": {"agree": 4, "disagree": 0}, "on_each_pair's_order": {"agree": 6, "disagree": 0}, "mean_difference": -0.125, "mean_absolute_difference_as_percent_of_the_mean_size": 1.1, "mean_absolute_difference_in_changes_between_members_as_percent_of_their_mean_size": 8.6}, "r²SCAN-D4 against ωB97M-V": {"on_each_member's_sign": {"agree": 4, "disagree": 0}, "on_each_pair's_order": {"agree": 6, "disagree": 0}, "mean_difference": -0.258, "mean_absolute_difference_as_percent_of_the_mean_size": 2.2, "mean_absolute_difference_in_changes_between_members_as_percent_of_their_mean_size": 12.0}, "B2GP-PLYP-D3(BJ) against ωB97M-V": {"on_each_member's_sign": {"agree": 4, "disagree": 0}, "on_each_pair's_order": {"agree": 6, "disagree": 0}, "mean_difference": -0.035, "mean_absolute_difference_as_percent_of_the_mean_size": 0.3, "mean_absolute_difference_in_changes_between_members_as_percent_of_their_mean_size": 1.2}, "CCSD(T) against ωB97M-V": {"on_each_member's_sign": {"agree": 4, "disagree": 0}, "on_each_pair's_order": {"agree": 6, "disagree": 0}, "mean_difference": 0.118, "mean_absolute_difference_as_percent_of_the_mean_size": 1.0, "mean_absolute_difference_in_changes_between_members_as_percent_of_their_mean_size": 4.1}}}, {"quantity": "the threshold at 0 K of dissociative attachment, with the electron on what remains, in eV", "methods_and_checks": ["A threshold is the least energy that an electron has to bring for the parts at rest, with no barrier or resonance calculated, and a negative one means that the step gives out energy. Single points in PySCF, in a triple-zeta basis with diffuse functions (quadruple zeta for CCSD(T)), on ωB97X-D3(BJ) structures, with a shared spin–orbit shift and, unless the value is vertical, zero-point energy. A member may never have been made. Each ion has the lowest form that any start reached. Other isomers weren't searched for, and may lie lower. Thresholds of attachment aren't checked against measurements."], "members": [{"member": "e⁻ + SeH(tBu) → SeH⁻ + tBu (X = H)", "ωB97M-V": 0.41, "PBE0-D3(BJ)": 0.33, "r²SCAN-D4": 0.17, "B2GP-PLYP-D3(BJ)": 0.43, "CCSD(T)": 0.45}, {"member": "e⁻ + SeMe(tBu) → SeMe⁻ + tBu (X = Me)", "ωB97M-V": 0.77, "PBE0-D3(BJ)": 0.71, "r²SCAN-D4": 0.55, "B2GP-PLYP-D3(BJ)": 0.79, "CCSD(T)": 0.82}, {"member": "e⁻ + Se(tBu)2 → Se(tBu)⁻ + tBu (X = tBu, tert-butyl)", "ωB97M-V": 0.48, "PBE0-D3(BJ)": 0.42, "r²SCAN-D4": 0.24, "B2GP-PLYP-D3(BJ)": 0.5, "CCSD(T)": 0.51}, {"member": "e⁻ + Se(tBu)Cl → SeCl⁻ + tBu (X = Cl)", "ωB97M-V": 0.11, "PBE0-D3(BJ)": 0.08, "r²SCAN-D4": -0.05, "B2GP-PLYP-D3(BJ)": 0.15, "CCSD(T)": 0.18}], "agreement": {"margin": 0.05, "all methods": {"on_each_member's_sign": {"agree": 3, "disagree": 0, "too_close_to_tell": 1}, "on_each_pair's_order": {"agree": 6, "disagree": 0}}, "PBE0-D3(BJ) against ωB97M-V": {"on_each_member's_sign": {"agree": 4, "disagree": 0}, "on_each_pair's_order": {"agree": 6, "disagree": 0}, "mean_difference": -0.0575, "mean_absolute_difference_as_percent_of_the_mean_size": 13.0, "mean_absolute_difference_in_changes_between_members_as_percent_of_their_mean_size": 7.3}, "r²SCAN-D4 against ωB97M-V": {"on_each_member's_sign": {"agree": 3, "disagree": 0, "too_close_to_tell": 1}, "on_each_pair's_order": {"agree": 6, "disagree": 0}, "mean_difference": -0.215, "mean_absolute_difference_as_percent_of_the_mean_size": 48.6, "mean_absolute_difference_in_changes_between_members_as_percent_of_their_mean_size": 12.7}, "B2GP-PLYP-D3(BJ) against ωB97M-V": {"on_each_member's_sign": {"agree": 4, "disagree": 0}, "on_each_pair's_order": {"agree": 6, "disagree": 0}, "mean_difference": 0.025, "mean_absolute_difference_as_percent_of_the_mean_size": 5.6, "mean_absolute_difference_in_changes_between_members_as_percent_of_their_mean_size": 2.9}, "CCSD(T) against ωB97M-V": {"on_each_member's_sign": {"agree": 4, "disagree": 0}, "on_each_pair's_order": {"agree": 6, "disagree": 0}, "mean_difference": 0.0475, "mean_absolute_difference_as_percent_of_the_mean_size": 10.7, "mean_absolute_difference_in_changes_between_members_as_percent_of_their_mean_size": 6.3}}}]}